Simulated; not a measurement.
{"formula": "VO(SO4)·6H2O", "space_group": "P-1", "property": "band gap", "method": {"name": "HSE06, without phonons or spin–orbit coupling", "program": "dft", "known_error": "In our tests on seven magnetic oxides of Ti or V, HSE06's gap was 0.9 to 2.2 eV wider than the measured one."}, "notes": ["Excitations within a partly filled d shell can absorb light far below this gap.", "Coordinates of k are in the reciprocal axes of the conventional cell.", "The remaining notes are on the crystal's structure and ground state.", "r²SCAN+U+rVV10 can choose the wrong magnetic order, or give one to a crystal that really has none.", "A U can give moments to a compound with one d electron that really has none, as it does the metal SrVO₃, and VO₂, whose ions really pair."], "caution": "The crystal's structure or ground state is in some doubt; see the notes after the results.", "structure": {"cell": {"a": 6.136, "b": 7.345, "c": 9.879, "alpha": 93.13, "beta": 102.72, "gamma": 94.18}, "sites": [["V", "2i", 0.0795, 0.2705, 0.2919], ["H", "2i", -0.0098, 0.9535, 0.1476], ["H", "2i", 0.121, 0.4269, 0.6809], ["H", "2i", 0.1413, 0.6311, 0.3854], ["H", "2i", 0.1773, 0.3132, 0.0341], ["H", "2i", 0.1932, 0.5144, 0.0979], ["H", "2i", 0.2601, -0.0027, 0.1868], ["H", "2i", 0.2155, 0.9117, 0.4772], ["H", "2i", 0.2903, 0.7418, 0.9064], ["H", "2i", 0.336, 0.8682, 0.7859], ["H", "2i", 0.3961, 0.8771, 0.3888], ["H", "2i", 0.4913, 0.4379, 0.3169], ["H", "2i", 0.5171, 0.2775, 0.4254], ["S", "2i", 0.4339, 0.2292, 0.8251], ["O", "2i", 0.0302, 0.5277, 0.3443], ["O", "2i", 0.0624, 0.1613, 0.4252], ["O", "2i", 0.1148, 0.0506, 0.1666], ["O", "2i", 0.1308, 0.3896, 0.1052], ["O", "2i", 0.2492, 0.7573, 0.8049], ["O", "2i", 0.2499, 0.1881, 0.8955], ["O", "2i", 0.312, 0.8219, 0.4523], ["O", "2i", 0.3557, 0.7075, 0.073], ["O", "2i", 0.3768, 0.3679, 0.7234], ["O", "2i", 0.4124, 0.3389, 0.3552], ["O", "2i", 0.4733, 0.0566, 0.748]], "relaxed_in": "r²SCAN+U+rVV10 (U = 1 eV on V)", "starting_structure": "a measured one from the Crystallography Open Database"}, "values": {"band_gap_eV": 4.49, "gap_type": "direct", "valence_top_at": "zone-boundary point k = (0.5, 0, −0.5)", "conduction_bottom_at": "zone-boundary point k = (0.5, 0, −0.5)", "least_direct_gap_eV": 4.49, "sizes_of_the_largest_moments_within_atomic_spheres_μB": {"V": 0.72, "O": 0.12}}, "ground_state": {"method": "r²SCAN+U+rVV10", "program": "dft", "energy_above_hull_meV_per_atom": 1, "band_gap_eV": 2.76, "magnetic_order": "ferromagnetic", "kind_of_order_is_decided_in_this_method": false}, "notes_on_the_results": {"notes": ["Both edges belong to the majority spin.", "The conduction bands are as low at the zone-boundary point k = (0.5, −0.5, 0), to within 0.01 eV.", "The remaining notes are on the crystal's structure and ground state.", "Its volume ends 5% smaller than in the measured structure from which it began. The calculation leaves out thermal and zero-point expansion.", "The magnetic order is undecided, since the lowest states are too close to rank with confidence.", "The gap depends on the order: in r²SCAN+U+rVV10 and on the same k-points, another state, with opposed spins and no net moment, has a gap that is 0.06 eV wider."]}, "run_times": {"this_property": ["HSE06 single point with band energies (50 atoms, 18 k-points, bands at 6 k-points, spin-polarised): 63 s on 16 vCPUs (AMD EPYC)."]}}